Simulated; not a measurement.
{"compound": "C8H18Si2", "formula": "C8H18Si2", "g_per_mol": 170.4, "smiles": "C[Si](C)(C)C#C[Si](C)(C)C", "crystal": "The start is a measured structure (at 102 K, Joachim Bruckmann and Carl Krüger, 1997, doi:10.1107/S0108270197005684; COD 2006827). As it's used here, it's in P2_1/c and is made of molecules, with 2 C8H18Si2 in a primitive cell.", "method": "Plane-wave PAW DFT in VASP 6.6.1, at 520 eV, without spin–orbit coupling. rev-vdW-DF2 relaxed the crystal, with its cell and in its starting symmetry unless a mode at Γ proved clearly unstable, and the free molecule. r²SCAN-D4, r²SCAN+rVV10 and, in all but the dearest crystals, PBE0-D4 are single points on those structures. The compound is taken to stay this crystal and to evaporate whole: melting, other crystal forms, the loss of a ligand and decomposition weren't calculated, so a value doesn't show that it can be sublimed. Each molecule is in a cube that keeps it over 9 Å from its images, with a dipole correction. The crystal's k-mesh is 3×2×2 for its energies, in a primitive cell of 6.0×9.6×10.3 Å. PBE0's exact exchange is cut off at 7 Å in both phases. No larger or smaller molecule was tried in the vapour. Every method shares rev-vdW-DF2's harmonic vibrations. The crystal has no thermal expansion or disorder, which overstates the entropy of sublimation and the pressure. The gas is ideal, with one conformer and any mirror image. Above its melting point the real pressure is the liquid's, which is lower. The vibrations come from finite differences, of 0.007 Å in the gas and 0.015 Å in the crystal, in a cell of 168 atoms at one k-point, with Phonopy and no dipole–dipole correction. Imaginary modes count as real, and none as under 8 cm⁻¹. By our own approximation, each group that can turn has a weak further spring, so that its entropy tends to a free rotor's and doesn't grow without limit.", "known_errors": ["In a check against measurements, rev-vdW-DF2 met our marks for enthalpies and temperatures, but missed our mark for changes between like compounds. They're mostly halides, carbonyls, cyclopentadienyls and β-diketonates, with no amide or alkoxide. Some vibrations, single points and gases' shapes were redone after its first scores.", "On 69 measured crystals the enthalpy's mean error was 13% in rev-vdW-DF2, 13% in r²SCAN-D4, 19% in r²SCAN+rVV10 and 11% in PBE0-D4, with biases of +8%, +3%, +17% and +3%. Part of that is the measurements', as two of one compound differ by 13% on average, in the 39 that have several. In rev-vdW-DF2 the change between 92 like pairs was off by 14 kJ/mol (81% of its mean size), with the right sign in 40 of the 53 changes of 10 kJ/mol or more.", "On 29, the kelvins at which a measured pressure is reached were off by 8%, 12%, 8% and 12%, in that order of methods, and the pressures by a mean 1.0, 1.6, 1.0 and 1.7 powers of ten. For the 16 metal-organics, hypothetical packings included, log10 of the calculated pressure over the measured one averaged +1.2, +1.9, +0.1 and +2.4, and 9 M(acac)3's entropies of sublimation were 12 to 20% too high, which r²SCAN+rVV10's high enthalpies offset.", "Hypothetical packings were off by 24% in 25 enthalpies and 15% in 6 temperatures, in rev-vdW-DF2. The worst temperature, ZrBr4's, was off by -44%.", "A second DFT program, our DFT code, repeated 44 early crystals' static energies on the same structures. It differed by a mean 1.5% in r²SCAN+rVV10, but was always lower in rev-vdW-DF2: by 4 to 7% for compounds with carbon, and by up to 18% for halides.", "In small crystals, 680 eV (six tested) or finer grids (five) moved the static energies by 0.6% at most. Another 3 Å on the least vacuum and the mesh's least repeat (eleven) moved them by up to 0.3%, or 2% in SbI3. A larger cell for the vibrations moved six crystals' entropies by up to 1.6%, and their lowest optical modes by up to 7%, but in 39 whose first cell had forces of over 0.04 eV/Å it moved the entropy by up to 6%, and in 17 of those a low mode by 10 to 58%. ", "For a random 30 early molecules of over 35 atoms, a longer search of the gas's shapes, from another seed, gained at most 0.6 kJ/mol (0.3% of the static energy). "], "spin": {"net_unpaired_electrons": "0", "about": "No other spin of the crystal's own molecule was calculated."}, "sublimation": [{"change": "C8H18Si2, crystal → C8H18Si2, gas", "static_energy_kJ_per_mol": {"rev-vdW-DF2": 82.6, "r²SCAN-D4": 73.3, "r²SCAN+rVV10": 78.8, "PBE0-D4": 76.3, "range": "9.3 kJ/mol, 12% of their mean size"}, "enthalpy_at_298_K_kJ_per_mol": {"rev-vdW-DF2": 76.8, "r²SCAN-D4": 67.6, "r²SCAN+rVV10": 73.1, "PBE0-D4": 70.6, "range": "9.2 kJ/mol, 13% of their mean size"}, "entropy_at_298_K_and_1_bar_J_per_mol_K": 209, "zero_point_change_kJ_per_mol": -4.1}], "vapour_pressure_over_the_crystal": {"°C": [-25, 25, 75], "log10_Pa": {"r²SCAN-D4": [1.7, 4.1, 5.7], "r²SCAN+rVV10": [0.5, 3.1, 4.9], "PBE0-D4": [1.0, 3.5, 5.3]}, "K_at_which_it_is_133_Pa_(1_Torr)": {"rev-vdW-DF2": 291, "r²SCAN-D4": 257, "r²SCAN+rVV10": 277, "PBE0-D4": 268, "range": "34 K, 12% of their mean size"}}, "parts_of_the_first_static_energy_kJ_per_mol": {"parting_the_rigid_molecules_in_rev-vdW-DF2": 84.1, "their_relaxing_in_the_gas_in_rev-vdW-DF2": -1.6, "the_D4_term_of_r²SCAN-D4": 49.1, "the_D4_term_of_PBE0-D4": 82.5}, "in_rev-vdW-DF2": {"mean_bonds_Å": {"measured": {"Si–C": 1.853}, "relaxed_crystal": {"Si–C": 1.869}, "gas": {"Si–C": 1.869}}, "crystal": {"density_g_per_cm3": 0.993, "short_contacts_between_molecules_Å": {"C···H": 2.86, "H···H": 2.36, "Si···H": 3.65}, "lowest_optical_modes_at_Γ_cm-1": "44 51 51 54 54 59 64 69 70 79 79 81", "space_group": "P2_1/c", "hall_symbol": "-P 2ybc", "cell_Å_and_degrees": [6.017, 10.316, 9.551, 90.0, 105.905, 90.0], "fractional_sites": "Si 0.1214 0.6142 0.3072; C 0.0307 0.5284 0.4519; C 0.2738 0.7673 0.3858; C 0.3223 0.5054 0.2419; C 0.8553 0.6548 0.1575; H 0.3208 0.8239 0.3001; H 0.4333 0.7465 0.4722; H 0.1621 0.8287 0.4324; H 0.3792 0.5524 0.1540; H 0.4781 0.4833 0.3309; H 0.2375 0.4134 0.1994; H 0.7258 0.7017 0.2029; H 0.8974 0.7232 0.0797; H 0.7754 0.5677 0.0978"}, "gas": {"C8H18Si2": {"search": "The learned potential OrbMol-v2 relaxed 24 shaken starts, with any groups turned, and no other isomer tried. DFT relaxed the shape that it has in the crystal's start, and the potential's lowest. They ended within 0.3 kJ/mol.", "dipole_D": 0.0, "symmetry_within_0.3_Å": {"symmetry_number": 6}, "lowest_modes_cm-1": "6i 41 41 112 112 142 143 159 162 162 162 162", "structure_Å": "Si 1.257 -1.590 1.382; Si -1.257 1.590 -1.382; C 0.315 -0.398 0.346; C -0.315 0.398 -0.346; C 2.629 -0.656 2.261; C 0.078 -2.354 2.628; C 1.976 -2.912 0.259; C -2.629 0.656 -2.261; C -0.078 2.354 -2.628; C -1.976 2.912 -0.259; H 3.220 -1.336 2.895; H 2.218 0.138 2.904; H 3.312 -0.184 1.539; H 0.605 -3.077 3.271; H -0.367 -1.583 3.276; H -0.743 -2.884 2.122; H 2.651 -2.471 -0.490; H 2.551 -3.649 0.843; H 1.180 -3.450 -0.279; H -3.220 1.336 -2.895; H -2.218 -0.138 -2.904; H -3.312 0.184 -1.539; H -0.605 3.077 -3.271; H 0.367 1.583 -3.276; H 0.743 2.884 -2.122; H -2.651 2.471 0.490; H -2.551 3.649 -0.843; H -1.180 3.450 0.279"}}}, "doubts": ["Some of these results are doubtful; see the notes after them."], "notes_on_the_results": {"doubts": ["Free C8H18Si2 has 1 mode under 15 cm⁻¹ in size. Unless it's only a group's turning, such a mode swings too far in the harmonic model, and each may overstate the pressure two to four times."]}, "run_times": ["r²SCAN single point on a molecule, to choose its spin, in VASP (28 atoms): 39 s on 16 vCPUs (AMD EPYC).", "rev-vdW-DF2 relaxation of a crystal and its cell in VASP (56 atoms): 634 s on 16 vCPUs (AMD EPYC).", "rev-vdW-DF2 force constants of a crystal by finite differences in VASP (168 atoms): 4,596 s on 16 vCPUs (AMD EPYC).", "phonons and free energies from the force constants, in Phonopy (56 atoms): 3 s on 4 vCPUs (Intel Xeon).", "single points on a crystal, up to r²SCAN+rVV10, in VASP (56 atoms): 122 s on 16 vCPUs (AMD EPYC).", "single points on a crystal, up to PBE0, in VASP (56 atoms): 697 s on 16 vCPUs (AMD EPYC).", "rev-vdW-DF2 single point on a molecule in its crystal's shape, in VASP (28 atoms): 75 s on 16 vCPUs (AMD EPYC).", "a search of a molecule's shapes, with the learned potential OrbMol-v2 (28 atoms): 39 s on 8 vCPUs (AMD EPYC).", "rev-vdW-DF2 relaxation of a molecule in VASP, 2 runs (28 atoms): 186 to 202 s each on 16 vCPUs (AMD EPYC, Intel Xeon).", "rev-vdW-DF2 force constants of a molecule by finite differences in VASP (28 atoms): 1,658 s on 16 vCPUs (AMD EPYC).", "single points on a molecule, up to r²SCAN+rVV10, in VASP (28 atoms): 259 s on 16 vCPUs (Intel Xeon).", "single points on a molecule, up to PBE0, in VASP (28 atoms): 156 s on 16 vCPUs (AMD EPYC)."]}